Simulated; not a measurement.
{"formula": "Ag2Mg3Cl8", "space_group": "C2/m", "property": "band gap", "method": {"name": "HSE06, without phonons or spin–orbit coupling, but for the values that name the coupling", "program": "dft"}, "notes": ["Coordinates of k are in the reciprocal axes of the conventional cell."], "structure": {"cell": {"a": 12.971, "b": 7.355, "c": 6.414, "beta": 101.02}, "sites": [["Ag", "4i", 0.2754, 0, 0.8837], ["Mg", "2a", 0, 0, 0], ["Mg", "4h", 0, 0.2539, 0.5], ["Cl", "4i", 0.1054, 0, 0.3704], ["Cl", "4i", 0.3881, 0, 0.5934], ["Cl", "8j", 0.112, 0.2351, 0.8688]], "relaxed_in": "r²SCAN", "starting_structure": "a calculated one from the Alexandria database"}, "values": {"band_gap_eV": 4.61, "gap_type": "indirect, but nearly direct", "valence_top_at": "zone-boundary point k = (0, 0, 0.5)", "conduction_bottom_at": "Γ", "least_direct_gap_eV": 4.62, "least_direct_gap_at": "Γ", "band_gap_with_spin_orbit_eV": 4.58}, "ground_state": {"method": "r²SCAN", "program": "dft", "energy_above_hull_meV_per_atom": 15, "band_gap_eV": 3.69, "magnetic_order": "none"}, "notes_on_the_results": {"notes": ["The gap with spin–orbit coupling is HSE06's, less the 0.03 eV that the coupling takes from the gap in r²SCAN on this structure."], "on_the_method": {"known_error": "In our tests on ten ionic halides to which it gave 4 to 6 eV, HSE06 was 1.1 to 2.6 eV narrower than the measured band gap."}}, "run_times": {"this_property": ["HSE06 single point with band energies (13 atoms, 24 k-points, bands at 4 k-points): 23 s on 16 vCPUs (Intel Xeon).", "r²SCAN+SOC single point with band energies (13 atoms, 30 k-points, with a search for the band edges over many further k-points): 29 s on 16 vCPUs (Intel Xeon).", "Together these used 14 vCPU-minutes.", "Of these, the runs added for a study of the band edges with spin–orbit coupling (methods run: r²SCAN+SOC) used 7.7 vCPU-minutes.", "A calculation may also rest on runs that weren't added for it."]}}